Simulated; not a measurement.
{"formula": "Ca3Pd2Au2Ge4", "space_group": "Immm", "property": "relaxed structure and formation energy", "method": {"name": "r²SCAN", "program": "dft", "known_error": "On alloys and other crystals with few anions or none in our tests, it missed measured formation enthalpies by 0.05 eV per atom and volumes by 1.5% on average. Its competing phases and elements may have used any of our builds. Put on one zero, their energies agreed within 0.13 meV per atom in nine of ten, but about one magnetic run in fifty ended in another state."}, "notes": ["A learned potential took the relaxation's first steps, and DFT finished it. No distortion of lower symmetry was looked for, except any that an order of spins or orbitals brings, so the crystal may be unstable against one.", "The values with spin–orbit coupling rest on a further run, with no atom moved. All the others leave it out.", "The hull is built from a list of measured and predicted phases of these elements, in the same method. Most of those were relaxed by a learned potential and then loosely by DFT, which in a few left the potential's cell as it was.", "In our tests the cohesive energies of 22 transition metals missed by 0.4 eV per atom on average, and a compound carries its elements' errors in proportion.", "The states at the Fermi level are averaged over about 0.1 eV.", "A label such as Ca1 counts that element's sites, in the structure's order.", "The formation energy is relative to fcc Ca, fcc Pd (ferromagnetic in r²SCAN, unlike the real metal; the moments lower that metal by about 10 meV per Pd atom), fcc Au and diamond Ge.", "Our list of phases has no other structure of this formula, so none was compared."], "values": {"formation_energy_eV_per_atom": -0.73, "energy_above_hull_meV_per_atom": 31, "cohesive_energy_eV_per_atom": 4.08, "band_gap_eV": 0.0, "states_at_fermi_level_per_eV_per_atom": 0.48, "unenhanced_sommerfeld_coefficient_mJ_per_K2_per_mol_of_atoms": 1.12, "density_g_per_cm3": 7.31, "volume_Å3_per_atom": 21.0, "magnetic_order": "none", "formation_energy_with_spin_orbit_eV_per_atom": -0.74, "band_gap_with_spin_orbit_eV": 0.0, "states_at_fermi_level_with_spin_orbit_per_eV_per_atom": 0.47, "dimensions_of_bonding": 3, "is_polar": false, "nearest_neighbours_Å": {"Ge–Ge": 2.42, "Pd–Ge": 2.48, "Au–Ge": 2.5, "Ca–Au": 3.22, "Ca–Ge": 3.26}, "neighbours": {"Ca1": "4 Au at 3.22 Å and 8 Ge at 3.28 Å", "Ca2": "6 Ge (2 at 3.26 and 4 at 3.30 Å), 4 Pd (2 at 3.29 and 2 at 3.35 Å) and 4 Au at 3.30 Å [1 more Ge at 3.78 Å]", "Pd": "4 Ge (2 at 2.48 and 2 at 2.52 Å), 4 Pd at 3.05 Å and 4 Ca (2 at 3.29 and 2 at 3.35 Å)", "Au": "3 Ge (2 at 2.50 and 1 at 2.51 Å) and 6 Ca (2 at 3.22 and 4 at 3.30 Å)", "Ge1": "1 Ge at 2.42 Å, 2 Au at 2.50 Å and 6 Ca (2 at 3.26 and 4 at 3.28 Å)", "Ge2": "4 Pd (2 at 2.48 and 2 at 2.52 Å), 1 Au at 2.51 Å and 4 Ca at 3.30 Å [1 more Ca at 3.78 Å]"}, "lowest_mixture_of_other_formulas": [{"formula": "CaAuGe", "space_group": "Pnma", "share_of_atoms": 0.545, "formation_energy_eV_per_atom": -0.788, "structure_is_from": "the Materials Project"}, {"formula": "CaPd2Ge2", "space_group": "I4/mmm", "share_of_atoms": 0.455, "formation_energy_eV_per_atom": -0.729, "structure_is_from": "the Materials Project"}], "energy_above_that_mixture_meV_per_atom": 31}, "structure": {"cell": {"a": 4.256, "b": 4.38, "c": 24.786}, "sites": [["Ca", "2a", 0, 0, 0], ["Ca", "4j", 0.5, 0, 0.3517], ["Pd", "4i", 0, 0, 0.2507], ["Au", "4j", 0.5, 0, 0.0977], ["Ge", "4i", 0, 0, 0.4512], ["Ge", "4j", 0.5, 0, 0.1991]], "relaxed_in": "r²SCAN", "before_relaxation": {"source": "a calculated one from the Open Quantum Materials Database", "space_group": "Immm", "cell": {"a": 4.274, "b": 4.427, "c": 25.103}, "sites": [["Ca", "2a", 0, 0, 0], ["Ca", "4j", 0.5, 0, 0.3509], ["Pd", "4i", 0, 0, 0.2509], ["Au", "4j", 0.5, 0, 0.0974], ["Ge", "4i", 0, 0, 0.4514], ["Ge", "4j", 0.5, 0, 0.1988]]}}, "notes_on_the_results": {"notes": ["No lower state came from starting with parallel or opposed spins."]}, "run_times": {"relaxation_and_ground_state": ["The learned potential PET-MAD, first guess at the structure, which DFT may not use (11 atoms): 15 s on 4 vCPUs (AMD EPYC).", "r²SCAN single point, 8 runs (11 atoms): from 18 s (128 k-points, light settings) to 52 s (128 k-points, spin-polarised, light settings) on 4 vCPUs (Intel Xeon), summing to 4.5 min.", "r²SCAN single point, 4 runs (22 atoms, spin-polarised, light settings): from 26 s (100 k-points) to 41 s (64 k-points) on 16 vCPUs (Intel Xeon), summing to 2.2 min.", "r²SCAN relaxation (11 atoms, 200 k-points, 6 steps): 13 s on 16 vCPUs (AMD EPYC).", "r²SCAN single point with band energies (11 atoms, 200 k-points, bands at 171 k-points): 18 s on 16 vCPUs (Intel Xeon).", "r²SCAN single point with density of states (11 atoms, 147 k-points, 1,176-point k-mesh for the density of states): 23 s on 16 vCPUs (Intel Xeon).", "r²SCAN+SOC single point with density of states (11 atoms, 147 k-points, 1,176-point k-mesh for the density of states): 34 s on 16 vCPUs (AMD EPYC).", "Together these used 79 vCPU-minutes."]}}